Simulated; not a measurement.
{"formula": "CuPS3", "space_group": "C2/m", "property": "relaxed structure and formation energy", "method": {"name": "r²SCAN+rVV10", "program": "dft", "known_error": "On layered crystals in our tests, it missed measured formation enthalpies by 0.08 eV per atom and volumes by 1.9% on average. Its competing phases and elements may have used any of our builds. Put on one zero, their energies agreed within 0.13 meV per atom in nine of ten, but about one magnetic run in fifty ended in another state."}, "notes": ["A learned potential took the relaxation's first steps, and DFT finished it. No distortion of lower symmetry was looked for, except any that an order of spins or orbitals brings, so the crystal may be unstable against one.", "The hull is built from a list of measured and predicted phases of these elements, in the same method. Most of those were relaxed by a learned potential and then loosely by DFT, which in a few left the potential's cell as it was.", "In our tests the cohesive energies of 22 transition metals missed by 0.4 eV per atom on average, and a compound carries its elements' errors in proportion.", "The states at the Fermi level are averaged over about 0.1 eV.", "A label such as S1 counts that element's sites, in the structure's order.", "The formation energy is relative to fcc Cu, black P (measured enthalpies usually start from red P or else from white P, which lies higher) and orthorhombic S₈.", "r²SCAN+rVV10 can give a metal moments that are too large, or that the real one lacks, and can choose the wrong order."], "caution": "Some of these results are doubtful; see the notes after them.", "structure": {"cell": {"a": 5.846, "b": 10.134, "c": 6.664, "beta": 106.95}, "sites": [["Cu", "4g", 0, 0.167, 0], ["P", "4i", 0.4421, 0, 0.8283], ["S", "4i", 0.2443, 0, 0.244], ["S", "8j", 0.2503, 0.3314, 0.2443]], "relaxed_in": "r²SCAN+rVV10", "before_relaxation": {"source": "a calculated one from the Open Quantum Materials Database", "space_group": "C2/m", "cell": {"a": 5.855, "b": 10.144, "c": 6.813, "beta": 106.72}, "sites": [["Cu", "4g", 0, 0.1669, 0], ["P", "4i", 0.4429, 0, 0.8312], ["S", "4i", 0.2433, 0, 0.2406], ["S", "8j", 0.2497, 0.3313, 0.2406]]}}, "values": {"formation_energy_eV_per_atom": -0.246, "energy_above_hull_meV_per_atom": 58, "cohesive_energy_eV_per_atom": 3.63, "band_gap_eV": 0.0, "states_at_fermi_level_per_eV_per_atom": 0.34, "unenhanced_sommerfeld_coefficient_mJ_per_K2_per_mol_of_atoms": 0.81, "density_g_per_cm3": 3.35, "volume_Å3_per_atom": 18.88, "magnetic_order": "ferromagnetic", "kind_of_order_is_decided_in_this_method": false, "net_moment_μB_per_formula_unit": 0.92, "dimensions_of_bonding": 2, "is_polar": false, "nearest_neighbours_Å": {"P–S": 2.03, "Cu–S": 2.48}, "neighbours": {"Cu": "6 S (2 at 2.48 and 4 at 2.49 Å) [CuS₆ octahedron, angles 85 to 96°]", "P": "3 S at 2.03 Å and 1 P at 2.19 Å", "S1": "1 P at 2.03 Å and 2 Cu at 2.49 Å", "S2": "1 P at 2.03 Å and 2 Cu at 2.48 and 2.49 Å"}, "shortest_distances_of_other_pairs_Å": {"Cu–Cu": 3.37}, "lowest_mixture_of_other_formulas": [{"formula": "Cu3PS4", "space_group": "Pmn2_1", "share_of_atoms": 0.533, "formation_energy_eV_per_atom": -0.376, "structure_is_from": "the Materials Project"}, {"formula": "P4S10", "space_group": "P-1", "share_of_atoms": 0.467, "formation_energy_eV_per_atom": -0.209, "structure_is_from": "the Materials Project"}], "energy_above_that_mixture_meV_per_atom": 52}, "measured": ["Measured on CuPS3 (P42/mnm): band gap 2.2 eV (298 K, UV-vis diffuse reflectance)."], "notes_on_the_results": {"notes": ["Through its 6 S, Cu shares edges with 3 Cu, and corners with 6 P. Through its 3 S, P shares corners with 6 Cu.", "The strongest bonds, judged by their lengths, form layers, and the shortest contact between those is P–S at 3.72 Å.", "The crystal lies 58 meV per atom above another structure of this formula, one from the Materials Project in space group P4_2/mnm. That structure has a formation energy of −0.304 eV per atom and 20.4 Å³ per atom, and is listed with 20 atoms in its primitive cell. On its own mesh of k-points, that structure's gap is 1.4 eV in r²SCAN+rVV10. The Materials Project or the COD lists a sample in that space group.", "The magnetic order is undecided, since the lowest states are too close to rank with confidence."]}, "run_times": {"relaxation_and_ground_state": ["The learned potential PET-MAD, first guess at the structure, which DFT may not use (10 atoms): 14 s on 4 vCPUs (AMD EPYC).", "r²SCAN+rVV10 single point, 2 runs (10 atoms): 13 s (180 k-points, light settings) and 16 s (48 k-points, spin-polarised) on 4 vCPUs.", "r²SCAN+rVV10 single point, 16 runs (spin-polarised, light settings): from 5 s (10 atoms, 192 k-points) to 2.0 min (40 atoms, 80 k-points) on 16 vCPUs, summing to 6.5 min.", "r²SCAN+rVV10 relaxation, 3 runs (spin-polarised): from 17 s (10 atoms, 245 k-points, 9 steps) to 46 s (20 atoms, 240 k-points, 3 steps) on 16 vCPUs, summing to 92 s.", "r²SCAN+rVV10 single point (10 atoms, 180 k-points, spin-polarised, light settings): 88 s on 16 vCPUs (Intel Xeon).", "r²SCAN+rVV10 single point with band energies, 3 runs (10 atoms, 480 k-points, spin-polarised): from 32 s (bands at 336 k-points) to 84 s (bands at 54 k-points) on 16 vCPUs (Intel Xeon), summing to 2.5 min.", "Together these used 3.2 vCPU-hours."]}}